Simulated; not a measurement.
{"formula": "C8H14O4", "space_group": "P2_1/c", "property": "Bader charges", "method": {"name": "r²SCAN+rVV10, with Bader's analysis of the density", "program": "our DFT code", "known_error": "In our tests on over 100 crystals, our DFT code's and VASP's mean charges of an element differed by 0.01 e in the median, and by about 0.3 e at most, in perchlorates, where our DFT code's match a calculation with all the electrons."}, "notes": ["Sites are numbered by element in the order of the structure's list, and are given only where an element's atoms differ by 0.05 e or more.", "A Bader charge is not an oxidation state: in a salt it's usually smaller, and in an alloy it also counts how the atoms share the space.", "Our own script averages the atoms' charges, and gives any maximum of the density on a bond between two like atoms of a non-metal or metalloid to those atoms.", "The remaining notes are on the crystal's structure and ground state.", "In a crystal of molecules, the gap in r²SCAN+rVV10 was typically 35 to 45% narrower than by G₀W₀ in our tests."], "values": {"mean_charges_e": {"C": 0.44, "H": 0.11, "O": -1.25}, "charges_of_unlike_sites_e": {"C1": 0.04, "C2": 0.04, "C3": 0.01, "C4": 1.65, "H1": -0.01, "H2": 0.0, "H3": 0.0, "H4": 0.01, "H5": 0.04, "H6": 0.06, "H7": 0.65}, "mean_basin_volumes_Å3": {"C": 7.2, "H": 5.8, "O": 16.7}}, "structure": {"cell": {"a": 8.53, "b": 5.03, "c": 9.587, "beta": 93.22}, "sites": [["C", "4e", 0.0712, 0.0832, 0.0229], ["C", "4e", 0.1417, 0.0073, 0.1668], ["C", "4e", 0.2804, 0.183, 0.2103], ["C", "4e", 0.3713, 0.0968, 0.3404], ["H", "4e", 0.0386, 0.2058, 0.5219], ["H", "4e", 0.0528, 0.0196, 0.2447], ["H", "4e", 0.1614, 0.0586, 0.947], ["H", "4e", 0.1804, 0.7001, 0.6653], ["H", "4e", 0.2448, 0.1101, 0.7256], ["H", "4e", 0.3648, 0.1896, 0.1285], ["H", "4e", 0.4446, 0.6837, 0.0411], ["O", "4e", 0.3365, 0.5972, 0.9105], ["O", "4e", 0.4927, 0.2493, 0.8729]], "relaxed_in": "r²SCAN+rVV10", "starting_structure": "a measured one from the Crystallography Open Database"}, "ground_state": {"method": "r²SCAN+rVV10", "program": "our DFT code", "energy_above_hull_meV_per_atom": 88, "magnetic_order": "none"}, "notes_on_the_results": {"notes": ["The remaining notes are on the crystal's structure and ground state.", "Its volume ends 6% smaller than in the measured structure from which it began. The calculation leaves out thermal and zero-point expansion."]}, "run_times": {"this_property": ["Our DFT code, r²SCAN+rVV10 single point with Bader charges (52 atoms, 96 k-points): 25 s on 16 vCPUs (Intel Xeon)."]}}